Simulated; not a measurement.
{"formula": "FeNi3", "space_group": "C2/m", "property": "magnetocrystalline anisotropy and orbital moments", "method": {"name": "r²SCAN with spin–orbit coupling, in the projected form, by second variation, summed by tetrahedra", "program": "dft", "known_error": "On 20 ferromagnetic metals in our tests, given their measured structures and orders, it had the measured easy direction for 16 and the anisotropy constant within a factor of two for 10, but another order can reverse its sign. r²SCAN has no unique form for spins that can tilt. On 60 random magnets with small cells, in the DFT code but with smearing, older PAW data and coarser k-meshes, the spin–orbit part in its multicollinear form, which we trust less, differed from the projected form's by a median of 21%, and had the other sign for 6. In the projected form, second variation came within 10% of self-consistent runs for 56 of the 58 of those that had both."}, "notes": ["The anisotropy field is 2K/M, the magnetic hardness is √(K/μ₀M²), and the bound on the energy product is for a coercivity as large as that field.", "The anisotropy is for 0 K, and includes the dipolar energy. We haven't tested the orbital moments against measurements.", "An element's sites are numbered as they come in the structure.", "The remaining notes are on the crystal's structure and ground state.", "r²SCAN puts the magnetic metals Cr, Fe and Co too low in energy beside many of their compounds, so one that has been made can seem unstable, most of all where that element is among its competing phases.", "r²SCAN can give a metal moments that are too large, or that the real one lacks, and can choose the wrong order."], "structure": {"cell": {"a": 8.225, "b": 2.484, "c": 4.32, "beta": 99.79}, "sites": [["Fe", "2a", 0, 0, 0], ["Ni", "2d", 0, 0.5, 0.5], ["Ni", "4i", 0.2495, 0, 0.7445]], "relaxed_in": "r²SCAN", "starting_structure": "a calculated one from the Alexandria database"}, "values": {"anisotropy_constant_MJ_per_m3": 0.18, "anisotropy_energy_meV_per_magnetic_atom": 0.012, "easy_axis": "[−0.91 0 1]", "hard_axis": "[0.36 0 1]", "direction_is_clear_of_the_k_point_error": true, "anisotropy_field_T": 0.33, "magnetic_hardness_parameter": 0.35, "bound_on_the_energy_product_kJ_per_m3": 272, "spin_magnetisation_T": 1.37, "orbital_moments_μB": {"spins along [−0.91 0 1]": {"Fe": 0.055, "Ni1": 0.047, "Ni2": 0.05}, "spins along b": {"Fe": 0.051, "Ni1": 0.048, "Ni2": 0.047}}}, "measured": ["Measured on Ni3Fe (Pm-3m): magnetic anisotropy constant -0.0025 MJ/m³ (slowly cooled, ordered).", "Measured on Ni3Fe (Pm-3m): magnetic anisotropy constant -0.0025 MJ/m³ (K1, slowly cooled, atomically ordered).", "Measured on Ni3Fe (fcc): saturation magnetisation 1.265 T (300 K)."], "ground_state": {"method": "r²SCAN", "program": "dft", "energy_above_hull_meV_per_atom": 83, "magnetic_order": "ferromagnetic"}, "notes_on_the_results": {"notes": ["Spin–orbit coupling is added to the collinear state by second variation. In r²SCAN the spin moments within atomic spheres are Fe 3.05, Ni1 0.77, Ni2 0.80 μB. The magnetic atoms are taken to be those of Fe, Ni1 and Ni2.", "The easiest direction is [−0.91 0 1]. Spins along b cost 0.0121 meV per magnetic atom more, and along [0.36 0 1], the hardest, 0.0633. The barrier between the first two is K = 0.179 MJ/m³, to within about 0.082 from the k-points and how they are summed.", "In meV per magnetic atom, the energy along b less that along [−0.91 0 1] is made of +0.0338 from spin–orbit coupling in second variation with smearing, −0.0112 from removing the smearing and −0.0105 from the dipolar fields between the atoms (without a sample's shape). Half the change in each element's spin–orbit energy is Fe +0.0166, Ni +0.0172. That splits what two elements cause together equally between them, and would add up to the first part if second order were exact.", "Orbital moments are means over a site's atoms, projected on orthogonalised (Löwdin) atomic orbitals, in second variation, and positive where parallel to the atom's spin.", "The dipolar part is summed over the spin density of the run without spin–orbit coupling. It leaves out each atom's field on itself, taking an atom to be all the points that lie nearest to it.", "In its projected form, r²SCAN sees the spin density only along the direction that is being tested, so a tilt of the spins away from that direction has no exchange field.", "The finest k-mesh has 26,244 points. The directions' energies are summed on it by tetrahedra, which have no smearing but converge more slowly with the k-mesh. The density, the spin and orbital moments and the elements' shares have a Gaussian smearing of 0.1 eV. The PAW data and the cutoff, of 561 eV, are the defaults of the DFT code.", "The remaining notes are on the crystal's structure and ground state.", "The crystal lies 83 meV per atom above another structure of this formula, a measured one (COD 9013941) in space group Pm-3m."]}, "run_times": {"this_property": ["r²SCAN single point (4 atoms, 972 k-points, spin-polarised): 29 s on 4 vCPUs (Intel Xeon).", "NumPy and SciPy, dipolar sum over the spin density: 2 s on 4 vCPUs (Intel Xeon).", "r²SCAN single point with force-theorem magnetic anisotropy, continued from the converged state, 2 runs (4 atoms, 972 k-points, spin-polarised): 5.9 min (7,776-point k-mesh for the non-self-consistent bands) and 28 min (26,244-point k-mesh for the non-self-consistent bands) on 4 vCPUs (Intel Xeon).", "Together these used 2.3 vCPU-hours."]}}